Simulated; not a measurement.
{"material": "amorphous SiO₂/largely crystalline HfO₂ with an oxide layer of La", "family": "dipole layers between amorphous silica and largely crystalline hafnia", "design": {"dopant": "La", "codopant": null, "share": 50}, "added_cations_1e14_per_cm2": {"La": 7.26}, "method": "Learned potentials made this structure. NEP89 quenched the two films, and PET-MAD relaxed them, and then, with every mass set to 25 u, melted the middle of the stack at 5000 K, held it at 3200 K for 4.5 ps, cooled it to 1400 K in 9 ps and then to 100 K, and relaxed it. r²SCAN at 500 eV (PAW, Γ point, dipole correction) then relaxed it for up to 12 steps, towards 0.12 eV/Å. Atoms tagged 0 stayed where the potentials put them, and those tagged 2 moved as one body. The undoped stacks' and crystalline oxides' values were calculated beforehand in the DFT code, with the same PAW files. A threshold shift is the vacuum step of a blank, which is the same stack with a layer of HfO₂, less this stack's.", "check_against_measurements": "This method missed its check: for six elements, differences between mean shifts were 0.32 V off, where 0.25 was allowed and predicting no change gives 0.44. That supports a large change's direction, and not its size. The other quantities are unchecked.", "limits": "There is no silicon channel, gate metal or fixed charge, and the layer was put at the interface by hand. The potentials have no explicit long-range electrostatics. PET-MAD's energies favour large dipoles more than r²SCAN's do, so it probably exaggerates differences between layers. The slab's free faces can set its gap. The melt's height is fixed by an assumed volume for each oxide, which the added thickness mostly repeats.", "note": "This is one small glass. Its step scatters from glass to glass by 0.6 to 1.2 V, depending on the layer, so only the mean of many is a prediction. A state's shares are as the DFT code divides it among the atoms, and another division would give other shares.", "zero_of_the_shifts": "The blank only adds HfO₂ to HfO₂, which should shift nothing, yet its vacuum step lies 0.26 ± 0.05 V from that of the stack with no layer, for an unknown cause. So the zero of these shifts is unsure by about that much, and those from the blank were mostly more negative than the measured ones.", "threshold_shift_of_all_cells_V": {"mean": -0.573, "standard_error": 0.06, "cells": 127, "mean_from_the_stack_with_no_layer": -0.309}, "r2SCAN": {"vacuum_step_hafnia_less_silica_eV": -1.441, "slab_gap_eV": 4.13, "highest_filled_state_shares": {"O": 0.92, "Si": 0.0, "Hf": 0.02, "La": 0.06}, "lowest_empty_state_shares": {"O": 0.4, "Si": 0.0, "Hf": 0.6, "La": 0.0}, "threshold_shift_V": -0.558, "largest_force_left_eV_per_angstrom": 0.083, "dopants": {"La": {"effective_coordination_number": 5.27, "oxygen_bond_angstrom": 2.404, "share_of_its_oxygens_on_Si": 0.45, "share_of_its_oxygens_on_Hf": 0.55}}, "Si_O_Si_bridges": 42, "oxygens_on_one_Si": 12, "O_O_bonds": 0}, "HSE06_on_that_structure": {"vacuum_step_hafnia_less_silica_eV": -1.557, "slab_gap_eV": 5.085}, "structure_from_the_learned_potentials": {"cell_angstrom": [10.5, 10.5, 29.0], "elements": "O O O O Si O O Si O O O Si O O Si O O Si O O O O O O O O O O Si O Si O Si O O Si O Si O O O O Si O Si O O Si O O Si Si Si O O Si O O O O O Si Si O Si Si O Si Si Si O O O O O O O O O O O Hf Hf O Hf Hf O O O O O O O O O O O O O Hf O Hf O Hf O O O Hf O O O O Hf O O O O O Hf O Hf O Hf Hf Hf Hf Hf Hf Hf Hf O O O Hf Hf O O Hf O O O Hf O Hf La La La La O O O La La O O O O O La O O La O O", "tags": "10111101010011110011001101001001100010001001010101010111000000010100100111211111222121211122212122222212121112221111221211211111212212222222111211111111111111111111", "positions_angstrom": [[1.22, 1.748, 9.805], [8.316, 8.392, 5.192], [7.687, 6.153, 13.872], [0.576, 7.941, 14.893], [1.421, 2.344, 11.314], [8.595, 4.586, 11.991], [6.318, 6.711, 5.013], [5.938, 2.308, 11.111], [1.421, 1.264, 5.267], [6.325, 10.058, 10.305], [6.534, 1.057, 5.692], [5.37, 5.598, 5.705], [3.797, 9.895, 9.892], [4.072, 5.139, 9.47], [8.397, 7.33, 10.611], [10.341, 2.645, 11.793], [9.181, 1.003, 5.333], [1.27, 0.757, 8.564], [5.169, 9.191, 12.558], [7.728, 9.727, 12.738], [0.269, 9.429, 5.468], [5.67, 9.144, 5.5], [6.929, 6.989, 11.127], [3.232, 7.555, 8.682], [2.613, 5.385, 7.308], [5.09, 3.653, 11.449], [7.86, 4.992, 7.869], [8.038, 2.604, 7.05], [3.77, 4.537, 10.968], [3.978, 0.631, 5.468], [2.709, 4.539, 5.924], [9.192, 6.229, 9.717], [2.62, 8.776, 9.626], [3.137, 3.019, 6.221], [5.168, 0.045, 7.765], [8.206, 8.943, 8.092], [1.38, 9.684, 9.06], [0.126, 0.5, 5.85], [1.202, 4.577, 5.331], [2.591, 0.856, 7.637], [2.126, 1.422, 12.413], [9.595, 8.329, 7.513], [6.825, 8.054, 5.774], [3.653, 5.736, 12.054], [2.78, 1.459, 6.136], [5.221, 1.751, 9.753], [8.992, 4.563, 5.53], [8.967, 5.82, 12.963], [10.44, 6.802, 5.539], [5.752, 1.148, 12.279], [10.389, 5.257, 6.012], [1.995, 8.599, 15.393], [3.793, 6.082, 8.148], [9.362, 7.194, 12.027], [9.418, 3.634, 9.614], [6.393, 10.093, 11.955], [3.939, 5.173, 5.036], [8.042, 10.459, 7.526], [7.034, 8.044, 7.403], [0.086, 0.824, 7.463], [4.993, 6.322, 7.105], [9.786, 8.22, 5.898], [7.77, 4.099, 6.52], [8.405, 8.686, 9.694], [9.235, 4.966, 8.739], [5.115, 0.158, 9.369], [6.305, 4.276, 5.861], [5.329, 0.082, 6.142], [8.985, 3.286, 11.131], [7.97, 1.132, 6.415], [10.423, 5.112, 7.647], [2.14, 8.17, 11.035], [2.051, 5.342, 18.065], [2.017, 10.224, 15.494], [5.711, 7.077, 23.933], [4.606, 5.412, 18.207], [4.633, 3.632, 20.405], [1.808, 3.437, 19.861], [7.332, 5.241, 18.244], [9.882, 5.388, 18.474], [8.474, 1.826, 22.17], [1.754, 8.823, 23.559], [4.34, 0.074, 22.46], [7.432, 1.566, 18.486], [9.588, 3.576, 22.46], [8.52, 7.064, 18.628], [5.752, 5.32, 21.977], [7.1, 3.558, 19.998], [7.454, 9.95, 16.155], [9.76, 7.173, 20.344], [8.153, 7.072, 23.985], [2.901, 0.073, 23.984], [3.225, 5.324, 22.171], [9.76, 0.152, 16.086], [0.46, 7.076, 23.931], [7.205, 9.007, 18.471], [5.711, 3.573, 23.934], [0.503, 8.822, 21.974], [2.902, 3.573, 23.987], [1.753, 5.323, 23.559], [8.152, 0.073, 23.983], [7.006, 8.822, 23.56], [4.631, 8.538, 18.174], [1.754, 1.821, 23.559], [4.472, 7.067, 20.29], [0.502, 5.324, 21.973], [9.808, 0.087, 20.347], [0.484, 8.902, 19.899], [4.994, 0.074, 20.149], [3.224, 1.825, 22.171], [8.476, 8.823, 22.17], [8.473, 5.324, 22.169], [8.602, 3.453, 18.568], [9.811, 8.807, 18.275], [2.394, 7.875, 16.809], [8.494, 7.082, 16.575], [8.152, 3.575, 23.987], [5.752, 1.815, 21.977], [3.271, 6.936, 18.472], [0.501, 1.815, 21.975], [5.892, 5.219, 19.833], [4.711, 10.16, 15.792], [7.004, 1.822, 23.561], [5.79, 8.655, 19.898], [5.898, 8.828, 16.543], [0.84, 5.176, 19.849], [5.748, 2.016, 19.747], [0.725, 1.769, 19.83], [4.339, 3.575, 22.463], [3.324, 3.795, 17.199], [2.902, 7.073, 23.985], [5.752, 8.821, 21.977], [1.769, 10.484, 19.483], [9.59, 0.074, 22.458], [7.004, 5.323, 23.561], [3.224, 8.824, 22.17], [0.461, 3.575, 23.929], [4.34, 7.075, 22.46], [5.712, 0.075, 23.933], [0.46, 0.074, 23.931], [1.775, 7.224, 19.769], [8.67, 0.028, 17.772], [4.709, 4.039, 15.847], [9.59, 7.074, 22.458], [5.541, 6.95, 12.916], [8.865, 8.907, 14.7], [1.589, 6.847, 12.663], [3.627, 0.078, 13.649], [2.339, 3.719, 11.074], [5.763, 7.292, 15.369], [8.984, 3.747, 16.518], [0.238, 5.742, 16.224], [3.357, 0.277, 17.697], [4.58, 2.255, 18.149], [7.013, 6.998, 20.036], [7.563, 2.48, 11.037], [10.317, 5.524, 13.779], [9.822, 3.524, 20.272], [0.378, 2.141, 15.868], [1.753, 4.108, 15.786], [2.964, 8.228, 14.099], [6.719, 5.137, 15.994], [9.987, 1.806, 18.209], [2.091, 2.08, 17.349]]}, "structure_after_r2SCAN": {"cell_angstrom": [10.5, 10.5, 29.0], "elements": "O O O O Si O O Si O O O Si O O Si O O Si O O O O O O O O O O Si O Si O Si O O Si O Si O O O O Si O Si O O Si O O Si Si Si O O Si O O O O O Si Si O Si Si O Si Si Si O O O O O O O O O O O Hf Hf O Hf Hf O O O O O O O O O O O O O Hf O Hf O Hf O O O Hf O O O O Hf O O O O O Hf O Hf O Hf Hf Hf Hf Hf Hf Hf Hf O O O Hf Hf O O Hf O O O Hf O Hf La La La La O O O La La O O O O O La O O La O O", "tags": "10111101010011110011001101001001100010001001010101010111000000010100100111211111222121211122212122222212121112221111221211211111212212222222111211111111111111111111", "positions_angstrom": [[1.167, 1.753, 9.79], [8.316, 8.392, 5.192], [7.486, 6.139, 13.716], [0.431, 8.071, 14.627], [1.306, 2.419, 11.267], [8.469, 4.608, 11.874], [6.318, 6.711, 5.013], [5.841, 2.369, 11.044], [1.421, 1.264, 5.267], [6.321, 10.157, 10.232], [6.534, 1.057, 5.692], [5.37, 5.598, 5.705], [3.773, 9.911, 9.895], [4.052, 5.135, 9.454], [8.316, 7.337, 10.545], [10.226, 2.663, 11.762], [9.181, 1.003, 5.333], [1.27, 0.757, 8.564], [5.199, 9.271, 12.476], [7.766, 9.908, 12.576], [0.269, 9.429, 5.468], [5.67, 9.144, 5.5], [6.822, 7.0, 10.971], [3.247, 7.564, 8.668], [2.613, 5.385, 7.308], [4.976, 3.682, 11.436], [7.86, 4.992, 7.869], [8.038, 2.604, 7.05], [3.666, 4.555, 10.933], [3.978, 0.631, 5.468], [2.709, 4.539, 5.924], [9.18, 6.243, 9.698], [2.612, 8.776, 9.601], [3.137, 3.019, 6.221], [5.168, 0.045, 7.765], [8.206, 8.943, 8.092], [1.377, 9.682, 9.03], [0.126, 0.5, 5.85], [1.202, 4.577, 5.331], [2.591, 0.856, 7.637], [2.006, 1.553, 12.398], [9.595, 8.329, 7.513], [6.825, 8.054, 5.774], [3.526, 5.752, 12.006], [2.78, 1.459, 6.136], [5.093, 1.801, 9.71], [8.992, 4.563, 5.53], [8.801, 5.84, 12.859], [10.44, 6.802, 5.539], [5.692, 1.222, 12.218], [10.389, 5.257, 6.012], [1.832, 8.751, 15.149], [3.793, 6.082, 8.148], [9.213, 7.231, 11.984], [9.405, 3.616, 9.572], [6.384, 10.202, 11.872], [3.939, 5.173, 5.036], [8.042, 10.459, 7.526], [7.034, 8.044, 7.403], [0.086, 0.824, 7.463], [4.993, 6.322, 7.105], [9.786, 8.22, 5.898], [7.77, 4.099, 6.52], [8.39, 8.717, 9.685], [9.235, 4.966, 8.739], [5.064, 0.201, 9.348], [6.305, 4.276, 5.861], [5.329, 0.082, 6.142], [8.885, 3.293, 11.062], [7.97, 1.132, 6.415], [10.423, 5.112, 7.647], [2.12, 8.179, 11.001], [1.855, 5.557, 17.827], [1.844, 10.37, 15.2], [5.447, 7.359, 23.634], [4.42, 5.684, 17.887], [4.386, 3.913, 20.097], [1.574, 3.68, 19.616], [7.137, 5.522, 18.012], [9.667, 5.662, 18.249], [8.21, 2.108, 21.872], [1.49, 9.105, 23.26], [4.076, 0.356, 22.161], [7.209, 1.836, 18.231], [9.323, 3.858, 22.161], [8.295, 7.341, 18.375], [5.488, 5.602, 21.678], [6.856, 3.829, 19.723], [7.301, 10.226, 15.922], [9.501, 7.481, 20.066], [7.889, 7.354, 23.686], [2.637, 0.356, 23.685], [2.961, 5.606, 21.873], [9.613, 0.427, 15.852], [0.196, 7.358, 23.632], [7.001, 9.288, 18.219], [5.447, 3.855, 23.636], [0.239, 9.104, 21.675], [2.637, 3.855, 23.688], [1.489, 5.605, 23.26], [7.888, 0.355, 23.684], [6.742, 9.104, 23.262], [4.418, 8.79, 17.886], [1.49, 2.103, 23.26], [4.225, 7.337, 20.004], [0.238, 5.606, 21.674], [9.537, 0.35, 20.031], [0.262, 9.166, 19.608], [4.735, 0.353, 19.837], [2.96, 2.107, 21.872], [8.212, 9.105, 21.871], [8.209, 5.607, 21.87], [8.374, 3.707, 18.311], [9.609, 9.07, 17.981], [2.146, 8.094, 16.606], [8.358, 7.32, 16.322], [7.888, 3.857, 23.688], [5.488, 2.098, 21.678], [3.057, 7.175, 18.212], [0.237, 2.097, 21.676], [5.658, 5.49, 19.547], [4.544, 10.44, 15.568], [6.74, 2.104, 23.262], [5.552, 8.934, 19.606], [5.737, 9.111, 16.302], [0.635, 5.427, 19.588], [5.507, 2.285, 19.448], [0.488, 2.033, 19.552], [4.075, 3.857, 22.164], [3.115, 4.047, 16.885], [2.637, 7.355, 23.686], [5.488, 9.103, 21.678], [1.524, 10.756, 19.215], [9.326, 0.356, 22.159], [6.74, 5.605, 23.262], [2.96, 9.106, 21.871], [0.197, 3.858, 23.63], [4.075, 7.358, 22.162], [5.448, 0.357, 23.634], [0.196, 0.356, 23.632], [1.533, 7.476, 19.491], [8.497, 0.317, 17.531], [4.491, 4.299, 15.528], [9.326, 7.356, 22.159], [5.401, 7.023, 12.756], [8.748, 9.103, 14.532], [1.458, 6.83, 12.582], [3.53, 0.16, 13.435], [2.208, 3.788, 10.985], [5.681, 7.57, 15.14], [8.766, 4.012, 16.271], [0.029, 5.982, 16.048], [3.121, 0.523, 17.427], [4.363, 2.507, 17.84], [6.762, 7.279, 19.759], [7.462, 2.51, 10.924], [10.144, 5.527, 13.67], [9.585, 3.787, 19.996], [0.162, 2.42, 15.54], [1.592, 4.376, 15.493], [2.855, 8.289, 13.941], [6.499, 5.334, 15.795], [9.764, 2.093, 17.932], [1.865, 2.335, 17.042]]}, "run_times": ["melt and quench of 2 cells with the learned potential PET-MAD, 64 runs (164 atoms): 2,375 to 5,383 s each on 4 vCPUs (AMD EPYC, Intel Xeon).", "r²SCAN relaxation, 128 runs (164 atoms): 133 to 978 s each on 16 vCPUs (AMD EPYC, Intel Xeon).", "HSE06 single point, 4 runs (164 atoms): 462 to 799 s each on 16 vCPUs (AMD EPYC, Intel Xeon)."]}